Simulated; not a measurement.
{"formula": "Cu2CdO4", "space_group": "I4_1/a", "property": "Seebeck coefficient against doping and temperature", "of": {"carriers": "holes"}, "method": {"name": "Boltzmann equation at a constant relaxation time, on r²SCAN's bands with spin–orbit coupling", "program": "The DFT code and BoltzTraP2 26.3.1", "known_error": "In our tests on 18 doped crystals with gaps under 1 eV in r²SCAN, it missed 76 measured coefficients by 24 μV/K in the median, and nine in ten by under 100."}, "notes": ["BoltzTraP2 interpolated the bands from 85 k-points that symmetry leaves distinct, and misses further points near the edges by about 1 meV.", "The undoped values hang on the gap, and the coefficient above all on the assumption that electrons and holes have the same relaxation time. At 300 K they hold only for a perfect crystal, since a real one's defects can outnumber so few carriers. At 300 K the coefficient can be tens of μV/K off, since the sums count no state over 18 kT from the Fermi level.", "Each mass is that of one parabolic band with as many holes and the same conductivity or Seebeck coefficient. Those are of the holes alone, and count the undoped crystal's own among them.", "The values without an axis are for grains of all orientations side by side.", "While one sign of carrier conducts, the coefficient depends on how the relaxation time changes with energy, and not on its length. The second set of values has scattering in proportion to the density of states, which in doped crystals missed measurements by more, nearly always falling short, and sometimes had the wrong sign.", "Doping only moves the Fermi level in the static crystal's bands, which is crude at 10²¹ per cm³. Phonon drag and polarons are left out, and whether the crystal can be so doped or so heated isn't calculated.", "The remaining notes are on the crystal's structure and ground state.", "The gap of an oxide of Zn, Cd, In or tetravalent Sn in r²SCAN is often half the real one."], "caution": "Some of these results are doubtful; see the notes after them.", "structure": {"origin_choice": 2, "cell": {"a": 5.648, "c": 9.355}, "sites": [["Cu", "8c", 0, 0, 0], ["Cd", "4b", 0, 0.25, 0.625], ["O", "16f", 0.1422, 0.0284, 0.8251]], "relaxed_in": "r²SCAN", "starting_structure": "a calculated one from the Materials Project"}, "values": {"net_doping_per_cm3": [1e+18, 1e+19, 1e+20, 1e+21], "seebeck_coefficient_microvolt_per_K": {"300 K": [654, 457, 263, 104], "600 K": [-83, 486, 359, 175], "900 K": [-233, -158, 301, 225]}, "seebeck_coefficient_with_scattering_by_density_of_states_microvolt_per_K": {"300 K": [588, 391, 200, 40], "600 K": [-287, 367, 286, 103], "900 K": [-338, -305, 134, 154]}, "seebeck_coefficient_by_axis_microvolt_per_K": {"a": {"300 K": [653, 455, 263, 110], "600 K": [-252, 448, 366, 184], "900 K": [-302, -247, 257, 239]}, "c": {"300 K": [656, 458, 264, 99], "600 K": [291, 525, 352, 165], "900 K": [-28, 70, 354, 210]}}, "conductivity_over_relaxation_time_1e18_per_ohm_m_s": {"300 K": [0.0079, 0.079, 0.78, 6.5], "600 K": [0.026, 0.06, 0.55, 4.7], "900 K": [0.34, 0.31, 0.46, 3.6]}, "conductivity_over_relaxation_time_by_axis_1e18_per_ohm_m_s": {"a": {"300 K": [0.0057, 0.057, 0.56, 4.7], "600 K": [0.027, 0.046, 0.41, 3.6], "900 K": [0.38, 0.33, 0.38, 2.8]}, "c": {"300 K": [0.012, 0.12, 1.2, 10], "600 K": [0.024, 0.088, 0.84, 7.1], "900 K": [0.26, 0.26, 0.62, 5.1]}}, "undoped_seebeck_coefficient_microvolt_per_K": {"300 K": -319, "600 K": -265, "900 K": -240}, "undoped_seebeck_coefficient_with_scattering_by_density_of_states_microvolt_per_K": {"300 K": -459, "600 K": -411, "900 K": -341}, "undoped_seebeck_coefficient_by_axis_microvolt_per_K": {"a": {"300 K": -616, "600 K": -394, "900 K": -307}, "c": {"300 K": 494, "600 K": 108, "900 K": -39}}, "undoped_conductivity_over_relaxation_time_1e18_per_ohm_m_s": {"300 K": 3.2e-05, "600 K": 0.029, "900 K": 0.34}, "undoped_conductivity_over_relaxation_time_by_axis_1e18_per_ohm_m_s": {"a": {"300 K": 3.6e-05, "600 K": 0.032, "900 K": 0.38}, "c": {"300 K": 2.6e-05, "600 K": 0.022, "900 K": 0.26}}, "undoped_carriers_of_each_sign_per_cm3": {"300 K": 1500000000000000.0, "600 K": 1.5e+18, "900 K": 2e+19}, "fermi_level_below_the_valence_band_top_eV": {"300 K": [-0.13, -0.07, -0.01, 0.09], "600 K": [-0.3, -0.21, -0.09, 0.04], "900 K": [-0.33, -0.31, -0.2, -0.02]}, "conductivity_mass_in_electron_masses": {"300 K": [3.6, 3.6, 3.6, 4.3], "600 K": [5.0, 5.1, 5.1, 5.9], "900 K": [7.1, 7.1, 7.2, 7.9]}, "seebeck_mass_in_electron_masses": {"300 K": [3.5, 3.5, 3.5, 3.8], "600 K": [3.8, 3.8, 3.8, 3.8], "900 K": [4.0, 4.0, 4.0, 4.0]}, "highest_power_factor_over_relaxation_time_1e10_W_per_m_K2_s": {"300 K": 7.5, "600 K": 14, "900 K": 18}, "doping_at_that_power_factor_per_cm3": {"300 K": 5e+20, "600 K": 1e+21, "900 K": 1e+21}, "seebeck_coefficient_at_that_power_factor_microvolt_per_K": {"300 K": 139, "600 K": 175, "900 K": 225}, "gap_of_these_bands_eV": 0.6}, "ground_state": {"method": "r²SCAN", "program": "dft", "energy_above_hull_meV_per_atom": 0, "magnetic_order": "none"}, "notes_on_the_results": {"notes": ["The undoped crystal's own electrons and holes change the coefficient by 10 μV/K or more up to 10¹⁹ per cm³ at 600 K and up to 10²⁰ at 900 K, and the second set's often at heavier doping and lower temperature too. Those values, of which some even have their sign reversed, hang on the gap, and on giving electrons and holes the same relaxation time. r²SCAN usually makes a gap too narrow. HSE06 gives these bands a gap of 1.76 eV.", "The bands have a gap of 0.60 eV, against a gap of 0.60 eV without spin–orbit coupling.", "Within 0.3 eV of their top, the valence bands have maxima at Γ (one valley).", "The highest power factor is sought among the dopings of 10¹⁷ to 10²¹ per cm³ that give the coefficient the carriers' own sign, and leave the Fermi level within 0.5 eV of the gap. At 600 and 900 K it is still rising at one of those limits."]}, "run_times": {"this_property": ["r²SCAN+SOC single point with band energies, 2 runs (14 atoms, 5×5×5 k-mesh): 15 s (bands at 39 k-points) and 21 s (bands at 74 k-points) on 16 vCPUs (AMD EPYC).", "BoltzTraP2, band interpolation and Boltzmann transport (14 atoms, 12 bands, 85 irreducible k-points): 4 s on 4 vCPUs (AMD EPYC).", "BoltzTraP2, band interpolation and search for valleys (14 atoms, 12 bands, 85 irreducible k-points): 2 s on 4 vCPUs (AMD EPYC).", "Together these used 10 vCPU-minutes."]}}